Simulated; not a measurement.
{"material": "amorphous Si₆₆B₃₄ at 2.258 g/cm³", "nominal_atomic_percent": {"B": 34.0, "Si": 66.0}, "how_its_cells_were_made": "Learned potentials (NEPs) cooled 6 melts of about 100 atoms (starting temperature 2300 to 2500 K) at 5 to 88 K/ps, at the stated density. Of several coolings of each, the amorphous one of lowest energy was annealed by the learned potential PET-MAD. The amorphous ones were 6 from NEP89. VASP, in r²SCAN+rVV10 without spin, then relaxed each glass's atoms at 0 K. Springs hindered gas molecules from forming while it was hot. The density is an input. So fast a quench leaves far more dangling bonds than a real film has, and the composition may really crystallise or unmix.", "cell": "Number 1 of 6. One cell's values scatter about the glass's.", "atoms_in_the_cell": {"B": 34, "Si": 66}, "structure": {"method": "A learned potential's quench, last relaxed in r²SCAN+rVV10 by our DFT code.", "cubic_cell_side_angstrom": 11.777, "positions_angstrom": {"B": [[11.74, 2.22, 6.44], [7.66, 1.33, 7.97], [9.3, 0.8, 8.43], [8.42, 5.17, 4.42], [4.57, 10.29, 5.9], [5.05, 8.51, 5.78], [6.57, 6.87, 2.91], [11.27, 0.6, 6.15], [2.8, 10.36, 6.18], [10.75, 2.02, 3.11], [6.87, 5.93, 4.38], [7.36, 0.02, 10.93], [3.53, 7.55, 6.0], [10.06, 11.57, 7.16], [9.25, 1.72, 4.15], [2.5, 9.64, 7.8], [8.17, 6.6, 5.43], [2.18, 8.74, 6.2], [3.51, 9.06, 5.07], [1.57, 4.75, 5.29], [11.08, 1.24, 7.92], [6.13, 3.14, 10.05], [4.73, 7.74, 7.39], [11.06, 3.11, 7.84], [7.49, 5.33, 2.85], [5.33, 9.44, 7.26], [8.2, 11.58, 7.28], [7.16, 0.93, 6.28], [4.07, 9.01, 8.49], [10.7, 2.31, 4.94], [7.25, 10.32, 2.33], [10.66, 3.62, 6.22], [7.4, 2.64, 6.74], [3.97, 10.59, 7.56]], "Si": [[3.42, 5.01, 2.09], [4.3, 0.55, 8.63], [5.52, 7.59, 0.06], [3.22, 5.81, 5.16], [3.03, 10.32, 11.5], [0.25, 7.35, 0.53], [6.08, 6.41, 8.22], [2.56, 7.59, 7.84], [2.32, 0.79, 2.47], [0.21, 6.48, 8.13], [10.01, 7.82, 8.64], [0.14, 9.87, 3.42], [9.46, 5.56, 2.42], [8.68, 8.1, 10.69], [0.01, 0.44, 2.22], [0.9, 10.1, 8.93], [0.18, 8.77, 5.65], [1.23, 7.8, 2.66], [11.3, 11.51, 11.61], [10.07, 6.63, 4.59], [7.06, 6.38, 10.53], [5.63, 11.51, 2.79], [8.11, 7.34, 7.31], [8.12, 9.88, 4.06], [2.7, 4.05, 9.48], [3.34, 1.62, 4.5], [8.64, 1.87, 2.24], [4.76, 9.22, 10.38], [9.26, 0.55, 10.53], [10.84, 9.73, 7.54], [0.39, 4.84, 11.75], [6.75, 8.01, 4.71], [7.06, 8.43, 1.69], [3.58, 10.69, 1.96], [7.1, 3.67, 1.73], [4.5, 3.31, 3.35], [8.86, 0.02, 5.27], [9.33, 2.77, 11.73], [7.55, 0.04, 1.13], [0.8, 9.43, 11.19], [3.6, 2.64, 7.7], [5.73, 3.73, 6.92], [7.28, 9.73, 7.79], [7.46, 4.12, 11.14], [3.34, 8.69, 3.07], [9.02, 2.99, 8.01], [4.7, 6.97, 2.16], [0.57, 0.56, 9.56], [6.36, 1.21, 9.61], [1.53, 5.5, 3.4], [11.61, 5.44, 5.98], [0.93, 11.04, 5.55], [7.1, 9.93, 10.19], [0.33, 4.39, 9.22], [8.77, 3.36, 5.31], [2.79, 0.62, 10.41], [2.63, 4.1, 0.07], [10.75, 3.69, 1.66], [9.7, 7.6, 1.14], [5.28, 4.82, 4.95], [1.91, 2.87, 5.95], [9.94, 8.65, 3.34], [5.39, 0.24, 5.13], [3.26, 1.91, 0.56], [5.45, 1.91, 1.65], [4.97, 4.48, 9.08]]}}, "density": {"method": "It's an input.", "g_per_cm3": 2.26}, "pressure": {"method": "The static pressure at that density, in r²SCAN+rVV10 by our DFT code.", "known_error": "It was within 1.5 GPa of VASP's in 19 films. It depends on the quench, and isn't a prediction of a deposited film's stress.", "gpa": -4.3}, "thermal_conductivity": {"method": "Calculated by the harmonic theory of Allen and Feldman, in r²SCAN+rVV10 without spin, by our plane-wave PAW DFT code. That relaxed the cell's atoms again at its volume, to 0.003 eV/Å, and found its force constants by perturbation theory, at 500 eV and the k-point (¼, ¼, ¼). They were interpolated to 4×4×4 wavevectors. The long-ranged forces of the Born charges are left out in this cell, where the filled and empty levels at that k-point, which may be a defect's, lie within 0.5 eV, and the levels there are smeared by 0.05 eV. A mode's diffusivity sums its couplings to the others by the heat flux, and we gave that sum's delta function a Gaussian's standard deviation of 1.2 meV, which is four spacings of the lower half of the modes. The modes have Bose–Einstein statistics, and the structure is frozen at every temperature. Anharmonicity, the long free paths of sound waves, any electrons' heat and a film's interfaces are left out.", "known_error": "It failed its check, and can read far too low. For 17 films of silicon nitride, silicon and carbon at room temperature, it gave a median 0.7 of the measured value, and 0.4 to 1.0 for eight in ten. It told them apart no better than one constant does. Hydrogenated silicon came out at a third of the measured value, and a bulk diamond-like carbon at under a tenth. Three carbon films read 0.8 to 1.5 at room temperature, and 0.4 to 0.9 at 100 K.", "cautions": ["Some of these results are doubtful; see the notes after them."], "at_300_k_w_per_m_k": 0.672, "along_x_y_and_z_at_300_k_w_per_m_k": [0.642, 0.671, 0.704], "by_temperature_w_per_m_k": {"100 K": 0.384, "150 K": 0.518, "200 K": 0.596, "250 K": 0.643, "300 K": 0.672, "400 K": 0.705, "500 K": 0.721, "600 K": 0.731}, "notes_on_the_results": {"cautions": ["In this cell, halving or doubling the Gaussian changes the value at 100 K by 12%."]}}, "run_times": ["r²SCAN+rVV10 relaxation, perturbation theory and Allen–Feldman sums in our DFT code (100 atoms): 550 s on 16 vCPUs (AMD EPYC)."]}